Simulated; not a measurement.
{"reaction": "TaBr5 + H2O → TaBr4(OH) + HBr", "what": "Exchange of Br in tantalum pentabromide with H2O, in the gas", "ligands": {"OH": "hydroxo"}, "about": "Each species is calculated as one uncharged molecule in vacuum, in its lowest form found, whatever its form in a real solid, liquid or vapour. Molecules are chosen to fill series, and some have never been made.", "series": ["Exchange of X in TaX5 with H2O, in the gas", "Exchange of Br in TaBr5 with a co-reactant, in the gas"], "method": {"program": "The DFT code, in Gaussian basis sets, with all electrons and scalar relativity (X2C).", "structures": "Shapes, conformers and spins were searched with the learned potential OrbMol-v2. The lowest few of each spin were then relaxed in PBE0-D3(BJ), which also gave the harmonic vibrations. That used x2c-TZVPPall on C and H, and the energies' basis on other atoms.", "energies": "Single points on those structures, each with a search for lower electronic states, in x2c-TZVPPall (quadruple zeta from K on) with added diffuse functions, and with no counterpoise correction. Open shells are unrestricted, and so is a singlet where that lowers it. Each species has the spin that is lowest in ωB97M-V, which is the main method. ωB97M(2) is a double hybrid.", "CCSD(T)": "On restricted Hartree–Fock orbitals, in x2c-TZVPPall, plus MP2's change on going to x2c-QZVPPall with added diffuse functions. Hf to Hg instead have cc-pwCVTZ-PP and cc-pwCVQZ-PP, with core potentials. The valence is correlated, with any shells just under it, and the rest is frozen. It isn't extrapolated to a complete basis.", "thermal_terms": "An ideal gas at 1 bar, of rigid rotors with PBE0-D3(BJ)'s unscaled harmonic vibrations. The entropy of modes under about 100 cm⁻¹ is damped by Grimme's formula. Only one conformer counts, so entropies and free energies of floppy molecules are rough. All the methods share these terms, and the spin–orbit shift.", "charges_and_bond_orders": "Intrinsic charges and spin populations come from the DFT code's own form of intrinsic atomic orbitals, and bond orders are Wiberg–Mayer indices in similar orbitals.", "spin_orbit_coupling": "Its shift is that of self-consistent two-component PBE0, in a triple-zeta basis with spin–orbit core potentials on heavy atoms. A light degenerate radical has its first-order lowering instead, and a free F, Cl or Br atom has its hydride's shift plus that lowering (an atom's from the DFT code's built-in PBE atom)."}, "check_against_measurements": "This reaction counts as unchecked, as the check had too few cases like it. On 30 measured exchange enthalpies (nearly all the mean, per ligand, of replacing all of a centre's halides, methyls or hydrides with HF or water), ωB97M-V is off by a mean of 5 kJ/mol (11%), and passes the marks that were set beforehand.", "check_of_the_search": "Of 139 random reactions that were searched again, with 2.5 times the effort and other random starts, 0 of 263 species and 2 of 32 saddles came out over 4 kJ/mol lower. The largest fall in a barrier was 41 kJ/mol (13%). The reaction enthalpies moved by a mean of 0.1 kJ/mol (0.04%). That leaves out 1 whose repeat hadn't ended.", "products_less_reactants": {"enthalpy_at_298_K_kJ_per_mol": {"ωB97M-V": -12.4, "PBE0-D3(BJ)": 0.6, "r²SCAN-D4": -8.7, "ωB97M(2)": -1.3, "CCSD(T)": -5.2}, "agreement": "The 5 values leave its sign open, as at least one is within 4 kJ/mol of zero. They span 13 kJ/mol, or 104% of ωB97M-V's.", "its_parts_kJ_per_mol": {"ωB97M-V electronic energy": -3.7, "spin–orbit shift": 1.1, "PBE0-D3(BJ) zero-point energy": -8.0, "heating to 298 K": -1.7}, "PBE0-D3(BJ)_entropy_at_298_K_J_per_mol_K": 13, "ωB97M-V_Gibbs_energy_at_1_bar_kJ_per_mol": {"298 K": -16, "500 K": -20, "700 K": -24}, "D3(BJ)_dispersion's_part_of_PBE0's_value_kJ_per_mol": 4.9}, "barrier": {"path": "One step, in the reactant's spin, in which one molecule of the co-reactant binds to the centre, and passes a hydrogen to the leaving ligand's donor atom. No other mechanism was searched, and one may be faster. Any complex of the two reactants isn't calculated here. Where a Lewis acid meets a base such as NH3 or H2O, the barrier from their complex can be higher by 100 kJ/mol or more.", "search": "It's the lowest found in 16 tries with the learned potential OrbMol-v2, refined in PBE0-D3(BJ). It was followed downhill to both sides in PBE0-D3(BJ) too.", "check_against_measurements": "This kind of step is unchecked, as the check had no such case. A check on 9 measured activation energies (of β-hydride elimination from alkyls of B, Al and Ga, and of the decay of SiH4, Si2H6 and GeH4) missed its marks, as only 5 gave a saddle in PBE0. With ωB97M-V added for such saddles, 9 of the same cases give one, and ωB97M-V is off by a mean of 10 kJ/mol (6.3%), and most on Si2H6, whose saddle lies under its products. Its changes between like molecules are 83% off, and too few are clear for a verdict.", "from_the_separate_reactants_to_the_saddle_without_tunnelling": {"enthalpy_at_298_K_kJ_per_mol": {"ωB97M-V": 9.3, "PBE0-D3(BJ)": 10.3, "r²SCAN-D4": 0.5, "ωB97M(2)": 13.0, "CCSD(T)": 10.8}, "agreement": "The 5 values leave its sign open, as at least one is within 4 kJ/mol of zero. They span 13 kJ/mol, or 135% of ωB97M-V's.", "its_parts_kJ_per_mol": {"ωB97M-V electronic energy": 19.1, "spin–orbit shift": 1.3, "PBE0-D3(BJ) zero-point energy": -5.6, "heating to 298 K": -5.6}, "PBE0-D3(BJ)_entropy_at_298_K_J_per_mol_K": -142, "ωB97M-V_Gibbs_energy_at_1_bar_kJ_per_mol": {"298 K": 52, "500 K": 82, "700 K": 111}, "D3(BJ)_dispersion's_part_of_PBE0's_value_kJ_per_mol": -10.8}, "saddle_in_PBE0-D3(BJ)": {"imaginary_wavenumber_cm⁻¹": 495, "breaking": [{"bond": "O–H", "length_Å": 1.452, "order": 0.23}, {"bond": "Ta–Br", "length_Å": 2.992, "order": 0.26}], "forming": [{"bond": "Br–H", "length_Å": 1.545, "order": 0.68}, {"bond": "Ta–O", "length_Å": 2.006, "order": 0.7}], "moving_hydrogen's_intrinsic_charge_e": 0.23, "centre's_intrinsic_charge_e": 1.23, "atoms_Å": "Ta 0.000 0.000 0.000; Br -1.606 -1.849 0.048; Br 1.723 -1.199 -1.162; Br 1.149 2.207 -0.132; Br -2.324 1.561 1.057; Br 0.642 -0.264 2.333; O -1.165 0.754 -1.448; H -2.062 1.298 -0.443; H -0.801 1.518 -1.906"}}, "rates": {"method": "Transition-state theory for this one path, with no tunnelling or recrossing, for a free precursor molecule in 100 Pa of the co-reactant. It's capped where the step or its reverse would outrun the collisions of hard spheres 5 Å across. Where the two bind by over about 90 kJ/mol, most of the precursor can be held as their complex, and reacts more slowly than this. It's the forward rate alone, in the high-pressure limit, so a small molecule at a reactor's pressure can be far slower, and a surface far faster. The rates aren't checked against measurements, and an error of 10 kJ/mol changes one 8-fold at 300 °C. The methods share their entropies, whose error can be tenfold too, and isn't in the spread.", "200 °C": {"log10_of_the_rate_per_s": {"ωB97M-V": 1.4, "PBE0-D3(BJ)": 1.3, "r²SCAN-D4": 2.4, "ωB97M(2)": 1.0, "CCSD(T)": 1.3}, "spread_across_methods_in_powers_of_ten": 1.4, "in_ωB97M-V": {"set_by": "the saddle", "ΔH_kJ_per_mol": 10, "log10_of_the_prefactor_of_exp(−ΔH/RT)_per_s": 2.5}}, "300 °C": {"log10_of_the_rate_per_s": {"ωB97M-V": 1.7, "PBE0-D3(BJ)": 1.6, "r²SCAN-D4": 2.5, "ωB97M(2)": 1.3, "CCSD(T)": 1.5}, "spread_across_methods_in_powers_of_ten": 1.1, "in_ωB97M-V": {"set_by": "the saddle", "ΔH_kJ_per_mol": 10, "log10_of_the_prefactor_of_exp(−ΔH/RT)_per_s": 2.6}}, "400 °C": {"log10_of_the_rate_per_s": {"ωB97M-V": 1.8, "PBE0-D3(BJ)": 1.8, "r²SCAN-D4": 2.5, "ωB97M(2)": 1.5, "CCSD(T)": 1.7}, "spread_across_methods_in_powers_of_ten": 1.0, "in_ωB97M-V": {"set_by": "the saddle", "ΔH_kJ_per_mol": 11, "log10_of_the_prefactor_of_exp(−ΔH/RT)_per_s": 2.7}}}, "species": [{"species": "TaBr5", "name": "tantalum pentabromide", "formula": "Br5Ta", "spin": "singlet", "starts_relaxed": {"by the learned potential": 16, "by DFT, until clearly higher": 3}, "in_PBE0-D3(BJ)": {"bonds_to_the_centre": [{"ligand": "Br", "count": 3, "distances_Å": {"Ta–Br": 2.418}, "bond_order": 1.1, "relaxed_force_constant_N_per_m": 194, "ligand's_intrinsic_charge_e": -0.19}, {"ligand": "Br", "count": 2, "distances_Å": {"Ta–Br": 2.469}, "bond_order": 0.98, "relaxed_force_constant_N_per_m": 180, "ligand's_intrinsic_charge_e": -0.26}], "angles_degrees": {"Br–Ta–Br": [90, 120, 180]}, "centre's_charge_e": {"intrinsic": 1.09, "Bader": 2.34}, "dipole_moment_D": 0.0, "highest_filled_level_eV": -8.23, "orbital_gap_eV": 4.51, "zero_point_energy_kJ_per_mol": 11.2, "entropy_at_298_K_J_per_mol_K": 447, "strongest_harmonic_infrared_bands_[cm⁻¹,km/mol]": [[115, 3], [255, 112], [279, 110]], "atoms_Å": "Ta 0.000 0.000 0.000; Br -1.631 -1.268 -1.257; Br 1.809 -1.393 -0.939; Br 1.008 1.970 -0.974; Br -1.809 1.392 0.942; Br 0.621 -0.698 2.230"}}, {"species": "H2O", "name": "water", "formula": "H2O", "smiles": "O", "spin": "singlet"}, {"species": "TaBr4(OH)", "name": "tetrabromo(hydroxo)tantalum", "formula": "HBr4OTa", "spin": "singlet", "starts_relaxed": {"by the learned potential": 24, "by DFT, until clearly higher": 4}, "in_PBE0-D3(BJ)": {"bonds_to_the_centre": [{"ligand": "Br", "count": 2, "distances_Å": {"Ta–Br": 2.428}, "bond_order": 1.07, "relaxed_force_constant_N_per_m": 196, "ligand's_intrinsic_charge_e": -0.23}, {"ligand": "Br", "count": 1, "distances_Å": {"Ta–Br": 2.502}, "bond_order": 0.89, "relaxed_force_constant_N_per_m": 157, "ligand's_intrinsic_charge_e": -0.33}, {"ligand": "Br", "count": 1, "distances_Å": {"Ta–Br": 2.462}, "bond_order": 0.99, "relaxed_force_constant_N_per_m": 188, "ligand's_intrinsic_charge_e": -0.26}, {"ligand": "OH", "count": 1, "distances_Å": {"Ta–O": 1.863}, "bond_order": 1.1, "relaxed_force_constant_N_per_m": 384, "ligand's_intrinsic_charge_e": -0.26}], "angles_degrees": {"Br–Ta–Br": [90, 92, 120, 176], "Br–Ta–O": [87, 89, 120]}, "centre's_charge_e": {"intrinsic": 1.31, "Bader": 2.53}, "dipole_moment_D": 1.24, "highest_filled_level_eV": -8.16, "orbital_gap_eV": 4.55, "zero_point_energy_kJ_per_mol": 44.0, "entropy_at_298_K_J_per_mol_K": 450, "strongest_harmonic_infrared_bands_[cm⁻¹,km/mol]": [[240, 76], [284, 55], [370, 98], [576, 281], [3885, 189]], "atoms_Å": "Ta 0.000 0.000 0.000; Br 2.184 -1.020 -0.288; Br -0.905 -1.395 -1.870; Br -1.603 -0.997 1.527; Br 0.851 1.503 1.755; O -0.472 1.498 -1.003; H -0.887 1.456 -1.868"}}, {"species": "HBr", "name": "hydrogen bromide", "formula": "HBr", "smiles": "Br", "spin": "singlet"}], "run_times": ["search over shapes, conformers and spins, with the learned potential OrbMol-v2, 4 runs (2 to 7 atoms): 10 to 18 s each on 4 vCPUs (AMD EPYC, Intel Xeon).", "PBE0-D3(BJ) relaxations and vibrations, in the DFT code, 2 runs (6 to 7 atoms): 958 to 1,312 s each on 8 vCPUs (AMD EPYC).", "single points in four functionals, with PBE0's charges and bond orders, in the DFT code, 3 runs (6 to 9 atoms): 97 to 246 s each on 8 vCPUs (AMD EPYC).", "PBE0-D3(BJ) relaxations and vibrations, in the DFT code, 2 runs (2 to 3 atoms): 6 to 7 s each on 4 vCPUs (AMD EPYC).", "single points in four functionals, with PBE0's charges and bond orders, in the DFT code, 2 runs (2 to 3 atoms): 10 to 13 s each on 4 vCPUs (AMD EPYC).", "PBE0 single points without and with spin–orbit coupling, in the DFT code, 3 runs (6 to 9 atoms): 10 to 35 s each on 8 vCPUs (AMD EPYC).", "CCSD(T) in a triple-zeta basis, and MP2 in a quadruple-zeta one, in the DFT code, 2 runs (6 to 7 atoms): 249 to 304 s each on 16 vCPUs (AMD EPYC).", "PBE0 single points without and with spin–orbit coupling, in the DFT code, 2 runs (2 to 3 atoms): 3 s each on 4 vCPUs (AMD EPYC).", "CCSD(T) in a triple-zeta basis, and MP2 in a quadruple-zeta one, in the DFT code, 2 runs (2 to 3 atoms): 3 s each on 4 vCPUs (AMD EPYC).", "search for the saddle point, with the learned potential OrbMol-v2 (9 atoms): 67 s on 4 vCPUs (Intel Xeon).", "PBE0-D3(BJ) saddle search and vibrations, in the DFT code (9 atoms): 2,383 s on 8 vCPUs (AMD EPYC).", "CCSD(T) in a triple-zeta basis, and MP2 in a quadruple-zeta one, in the DFT code (9 atoms): 29 s on one H200."]}